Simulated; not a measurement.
{"formula": "Mn2NiGaC", "space_group": "P4/mmm", "property": "plasma frequency and Fermi velocity", "method": {"name": "r²SCAN", "program": "The DFT code and BoltzTraP2 26.3.1", "known_error": "In our tests on 28 metals, its plasma frequencies missed the measured ones by 13% in the median and were mostly too high, most of all in the magnets Fe and FeSn, at 1.7 and 2.6 times the measured."}, "notes": ["BoltzTraP2 interpolated the bands from 219 irreducible k-points. The sums over the Fermi surface are at 300 K, without spin–orbit coupling. The plasma frequency is Drude's, unscreened. All electrons are taken to have one mean free path λ, which isn't calculated. Correlations that make electrons heavier are left out.", "These are the figures of the magnetic order that is given, and can change much with that order.", "The remaining notes are on the crystal's structure and ground state.", "r²SCAN can give a metal moments that are too large, or that the real one lacks, and can choose the wrong order."], "values": {"plasma_frequency_eV": 2.34, "rms_fermi_velocity_1e5_m_per_s": 2.33, "resistivity_times_mean_free_path_1e-16_ohm_m2": 24.8, "lowest_plasma_frequency_eV": 1.84, "highest_plasma_frequency_eV": 2.55, "resistivity_times_mean_free_path_along_best_axis_1e-16_ohm_m2": 22.4, "resistivity_times_mean_free_path_along_worst_axis_1e-16_ohm_m2": 31.2}, "structure": {"cell": {"a": 3.927, "c": 3.778}, "sites": [["Mn", "2e", 0, 0.5, 0.5], ["Ni", "1a", 0, 0, 0], ["Ga", "1c", 0.5, 0.5, 0], ["C", "1b", 0, 0, 0.5]], "relaxed_in": "r²SCAN", "starting_structure": "a calculated one from the Alexandria database"}, "ground_state": {"method": "r²SCAN", "program": "dft", "energy_above_hull_meV_per_atom": 114, "magnetic_order": "antiferromagnetic"}, "notes_on_the_results": {"notes": ["The plasma frequency is 2.55 eV in the ab plane and 1.84 along c, with a root mean square of 2.34. On their own k-mesh, these sums have 0.45 states per eV and atom at the Fermi level.", "The resistivity times λ is 22.4 × 10⁻¹⁶ Ω m² in the ab plane and 31.2 along c, with a harmonic mean of 24.8."]}, "run_times": {"this_property": ["r²SCAN single point with band energies, 5 runs (20 atoms, 500 k-points, spin-polarised): from 34 s (bands at 40 k-points) to 93 s (bands at 320 k-points) on 16 vCPUs, summing to 4.7 min.", "BoltzTraP2, band interpolation and Boltzmann transport, 3 runs (20 atoms): from 4 s (14 bands, 40 irreducible k-points) to 6 s (16 bands, 219 irreducible k-points) on 4 vCPUs (Intel Xeon), summing to 15 s.", "Together these used 76 vCPU-minutes."]}}